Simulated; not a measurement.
{"formula": "P", "space_group": "P-3m1", "property": "infrared spectrum", "method": {"name": "r²SCAN+rVV10, from the harmonic vibrations at Γ and the Born charges, with the response to a field in r²SCAN", "program": "dft", "known_error": "In our tests of r²SCAN on 200 measured infrared and Raman lines of 41 crystals, half of the frequencies were within 1.6% and nine in ten within 7%, soft ones worst, but no intensity was compared with a measurement."}, "caution": "The crystal's structure or ground state is in some doubt; see the notes after the results.", "values": {"infrared_active_lines": 0, "strongest_line_cm-1": null, "its_intensity_km_per_mol": null, "total_intensity_km_per_mol": 0.0, "highest_polar_longitudinal_frequency_cm-1": null, "lines": [{"frequency_cm-1": 439, "symmetry": "Eg", "relative_intensity": null, "raman_active": true}, {"frequency_cm-1": 545, "symmetry": "A1g", "relative_intensity": null, "raman_active": true}]}, "structure": {"cell": {"a": 3.27, "c": 4.658}, "sites": [["P", "2d", "1/3", "2/3", 0.1317]], "relaxed_in": "r²SCAN+rVV10", "starting_structure": "a calculated one from the Alexandria database"}, "ground_state": {"method": "r²SCAN+rVV10", "program": "dft", "energy_above_hull_meV_per_atom": 53, "magnetic_order": "none"}, "notes_on_the_results": {"notes": ["By symmetry, the optical modes are A1g + Eg, seen in Raman spectra alone.", "No line absorbs infrared light.", "The lines are at their harmonic, transverse frequencies. Stability away from Γ wasn't calculated. Intensities are areas, averaged over directions and for a mole of the formula as it's written. A relative one has the largest as 100, and is null where symmetry forbids the line.", "The remaining notes are on the crystal's structure and ground state.", "The crystal lies 53 meV per atom above another structure of this formula, in space group P2/c.", "In r²SCAN+rVV10, a gap as narrow as this crystal's is often half the real one, or less."]}, "run_times": {"this_property": ["r²SCAN+rVV10 finite-difference Γ-point phonons with their ground state (2 atoms, 384 k-points): 11 s on 4 vCPUs (Intel Xeon).", "r²SCAN DFPT permittivity and Born charges with their ground state (2 atoms, 384 k-points, 1,521-point k-mesh for the density and further k-points of its own for the field's response): 24 s on 4 vCPUs (Intel Xeon).", "Together these used 2.3 vCPU-minutes."]}}